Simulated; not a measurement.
{"material": "In(101) on HfO₂(−111) (baddeleyite structure)", "family": "metal films on oxides and halides", "design": {"metal": "In(101)", "substrate": "HfO2(-111)"}, "interface": "In(101) on HfO₂(−111) (baddeleyite structure)", "metal_structure": "body-centred tetragonal", "model": "A clean film on a clean face, at 0 K. It is strained to a common cell with at least six of its atoms to a layer, and never to a smaller one or a multiple of that, even where the two lattices match, so it usually meets the face at many different sites. The work of adhesion is the work to part them, or twice the metal's surface energy if that is less. The contact angle follows from it by the Young–Dupré equation.", "method": "r²SCAN+rVV10 with PAW at 450 eV, in the DFT code. The learned potential PET-MAD searched for the face's reconstruction and the film's placing, and DFT relaxed the lowest that it found, with the ceramic's lower half held and the film's outer layers rigid. There is no dipole correction. Each material's crystal and surface energy, and an insulator's band edges, were calculated once beforehand, and aren't among this design's timed runs.", "check_against_measurements": {"summary": "The work of adhesion was compared with published wetting, mostly read at second hand (Harding 1970, Ogino 1973, Li 1992, Gladkikh 2015, and others). Nearly all is of liquid drops, whose works were divided by 0.78, the median ratio of the liquids' measured tensions to the calculated surface energies. On 46 pairs, changes were 0.73 J/m² off, against 0.84 for predicting none, but changes of substrate alone were no better than predicting none, and Fe, Co and Ni on silica came out about 1 J/m² too low. So the least change is supported only for a change of metal. A single contact angle, fitted to all pairs, does better, at 0.60. Pairs that reacted in the laboratory were left out, though some are allowed here, such as Ti on MgO. The angle was not scored, and the height and the barrier are unchecked. Three pairs that were found later, on Y₂O₃ and BaTiO₃, were missed by 0.4 to 0.6 J/m², and leave those figures nearly as they are. Only 16 of the listed crystals were compared, so the rest are unchecked, as are films of Sb, Bi and compounds.", "properties": {"work of adhesion": {"bar": "missed, with an error in a change of 0.73 J/m² where at most 0.45 was allowed, and 73% of signs right where 80% were needed", "least_change_taken_as_resolved": "0.8 J/m²"}}, "failed": {"a work of adhesion's change between two substrates": "an error in a change of 0.68 J/m², against a bar of 0.45 and 0.60 for predicting no change"}}, "known_limit": "The work to part is the strained film's, while the metal's surface energy is the unstrained one. The contact angle, the cap on the work of adhesion and any interface energy therefore mix the two, and may be biased where the strain changes the film's area by over 5%, as it does in this cell. The size of that bias wasn't calculated.", "caution": "Some of these results are doubtful; see the notes after them.", "work_of_adhesion_J_per_m2": 0.58, "work_to_part_J_per_m2": 0.58, "work_to_part_before_sides_relax_J_per_m2": 0.72, "work_to_part_by_PET_MAD_J_per_m2": 0.28, "given_back_as_sides_relax_J_per_m2": {"film": 0.04, "ceramic": 0.1}, "contact_angle_degrees": 83, "metal_surface_energy_J_per_m2": 0.52, "ceramic_surface_energy_mean_of_both_faces_J_per_m2": 1.49, "first_layer_above_highest_ceramic_atom_angstrom": 2.26, "first_layer_to_nearest_ceramic_atom": {"In–O": {"least_angstrom": 2.21, "mean_angstrom": 3.07, "film_atoms": 13, "film_atoms_near_the_least": 3, "near_means_within_angstrom": 0.35}, "In–Hf": {"least_angstrom": 3.43, "mean_angstrom": 3.73, "film_atoms": 13, "film_atoms_near_the_least": 8, "near_means_within_angstrom": 0.35}}, "in_the_top_angstrom_of_a_cell_of_the_bare_face": "4 O and 1 Hf", "area_angstrom2": 131.0, "film_principal_strains": [0.0679, -0.0069], "angle_as_laid_between_film_shortest_in_plane_bond_and_face_shortest_repeat_degrees": 18.1, "k_mesh": [3, 3, 1], "electron_barrier_with_HSE06_edges_eV": 1.56, "ceramic_HSE06_gap_on_its_mesh_eV": 5.71, "barrier_range_over_the_middle_atoms_eV": 0.89, "barrier_definition": "The bulk's HSE06 conduction edge, lined up on the electrostatic potential at the slab's middle atoms, less the slab's r²SCAN+rVV10 Fermi level. The range is the span of those atoms' line-ups. That span is between single sites of a thin, relaxed slab, and isn't the mean's error. In 173 test designs the innermost atoms alone moved the mean by at most about 0.25 eV.", "bulk_HSE06_and_r2SCAN_edges_seconds_on_16_CPUs": 60, "crystals": ["HfO₂ is indexed in P21/c, with a = 5.092 Å, b = 5.184 Å, c = 5.259 Å, β = 99.3°, as DFT relaxed it."], "structure_relaxed_by_PET_MAD": {"cell_angstrom": [[9.924, 6.513, 0.0], [-10.182, 6.513, 0.0], [0.0, 0.0, 30.102]], "elements": ["O", "O", "O", "O", "O", "O", "O", "O", "O", "Hf", "Hf", "Hf", "O", "O", "O", "Hf", "Hf", "Hf", "Hf", "Hf", "Hf", "O", "O", "O", "Hf", "Hf", "Hf", "O", "O", "O", "O", "O", "O", "O", "O", "O", "O", "O", "O", "O", "O", "O", "O", "O", "O", "Hf", "Hf", "Hf", "O", "O", "O", "Hf", "Hf", "Hf", "Hf", "Hf", "Hf", "O", "O", "O", "Hf", "Hf", "Hf", "O", "O", "O", "O", "O", "O", "O", "O", "O", "O", "O", "O", "O", "O", "O", "O", "O", "O", "Hf", "Hf", "Hf", "O", "O", "O", "Hf", "Hf", "Hf", "Hf", "Hf", "Hf", "O", "O", "O", "Hf", "Hf", "Hf", "O", "O", "O", "O", "O", "O", "O", "O", "O", "In", "In", "In", "In", "In", "In", "In", "In", "In", "In", "In", "In", "In", "In", "In", "In", "In", "In", "In", "In", "In", "In", "In", "In", "In", "In", "In", "In", "In", "In", "In", "In", "In", "In", "In", "In", "In", "In", "In", "In", "In", "In", "In", "In", "In", "In", "In", "In", "In", "In", "In", "In"], "positions_angstrom": [[-1.777, 8.103, 5.5], [1.703, 1.59, 5.5], [4.925, 8.103, 5.5], [1.171, 8.955, 5.941], [-5.531, 8.955, 5.941], [-2.051, 2.442, 5.941], [-0.294, 12.294, 6.031], [3.186, 5.781, 6.031], [-3.516, 5.781, 6.031], [3.168, 8.015, 6.378], [-3.534, 8.015, 6.378], [-0.054, 1.502, 6.378], [3.315, 10.131, 6.38], [-3.387, 10.131, 6.38], [0.093, 3.618, 6.38], [1.325, 10.902, 6.647], [4.805, 4.388, 6.647], [-1.897, 4.388, 6.647], [-5.298, 5.097, 6.925], [-2.076, 11.61, 6.925], [1.404, 5.097, 6.925], [-7.236, 5.974, 6.684], [6.168, 5.974, 6.684], [-0.534, 5.974, 6.684], [-0.424, 8.026, 6.936], [-7.126, 8.026, 6.936], [6.279, 8.026, 6.936], [-0.626, 10.174, 7.434], [2.854, 3.661, 7.434], [-3.848, 3.661, 7.434], [1.572, 7.061, 7.64], [-5.13, 7.061, 7.64], [8.274, 7.061, 7.64], [-2.363, 7.959, 7.983], [1.117, 1.445, 7.983], [4.339, 7.959, 7.983], [1.56, 10.605, 8.615], [5.04, 4.091, 8.615], [-1.662, 4.091, 8.615], [-5.583, 4.788, 8.985], [-2.361, 11.302, 8.985], [1.119, 4.788, 8.985], [-0.148, 8.24, 9.221], [-6.85, 8.24, 9.221], [6.554, 8.24, 9.221], [-0.392, 10.426, 9.527], [3.088, 3.913, 9.527], [-3.614, 3.913, 9.527], [-0.188, 12.456, 9.63], [3.292, 5.942, 9.63], [-3.41, 5.942, 9.63], [1.348, 6.828, 9.787], [-5.354, 6.828, 9.787], [8.05, 6.828, 9.787], [-2.122, 7.497, 9.957], [1.358, 0.984, 9.957], [4.58, 7.497, 9.957], [2.644, 8.399, 10.12], [-4.058, 8.398, 10.122], [-0.577, 1.888, 10.123], [2.824, 10.422, 10.222], [-3.878, 10.424, 10.217], [-0.4, 3.914, 10.22], [-7.303, 6.092, 10.563], [6.107, 6.088, 10.556], [-0.597, 6.088, 10.561], [-1.884, 9.535, 10.79], [1.595, 3.025, 10.792], [4.816, 9.535, 10.79], [0.894, 10.251, 11.16], [4.376, 3.739, 11.154], [-2.33, 3.744, 11.153], [-5.119, 6.442, 11.822], [8.302, 6.444, 11.821], [1.588, 6.437, 11.826], [-2.333, 7.256, 12.132], [1.139, 0.749, 12.143], [4.375, 7.261, 12.133], [3.092, 10.7, 12.346], [-3.609, 10.698, 12.339], [-0.148, 4.173, 12.352], [-7.09, 6.334, 12.737], [6.318, 6.333, 12.73], [-0.379, 6.335, 12.745], [-0.239, 8.36, 13.09], [-6.941, 8.366, 13.086], [6.469, 8.37, 13.08], [-2.167, 9.25, 12.836], [1.322, 2.748, 12.841], [4.532, 9.256, 12.846], [1.145, 9.935, 13.129], [4.62, 3.436, 13.119], [-2.107, 3.449, 13.122], [-0.864, 10.741, 13.386], [2.618, 4.239, 13.367], [-4.089, 4.255, 13.341], [-3.915, 6.35, 13.392], [9.51, 6.301, 13.398], [2.814, 6.336, 13.403], [2.723, 8.535, 13.681], [-3.974, 8.546, 13.689], [-0.467, 2.047, 13.775], [1.307, 11.904, 13.805], [4.781, 5.397, 13.795], [-1.937, 5.411, 13.823], [-5.732, 6.25, 14.334], [7.669, 6.209, 14.287], [0.966, 6.2, 14.308], [0.52, 9.344, 16.701], [3.752, 6.597, 16.843], [5.805, 3.552, 16.84], [-2.151, 7.977, 16.728], [0.788, 5.633, 16.408], [2.833, 2.967, 16.639], [-6.62, 6.507, 16.35], [-2.192, 4.93, 16.68], [-0.268, 2.429, 16.324], [-9.782, 6.009, 16.954], [3.429, 9.946, 16.678], [6.18, 8.91, 16.451], [-2.96, 12.656, 16.415], [2.799, 8.32, 19.328], [5.194, 5.659, 19.376], [-2.568, 9.742, 19.38], [-0.142, 7.236, 19.238], [2.131, 4.689, 19.278], [-5.699, 8.615, 19.316], [-3.285, 6.307, 19.305], [-0.916, 3.759, 19.377], [1.409, 1.293, 19.288], [-6.292, 5.27, 19.298], [-4.012, 2.779, 19.393], [8.21, 6.796, 19.339], [0.466, 10.771, 19.452], [2.298, 10.13, 21.903], [4.668, 7.625, 21.903], [7.037, 5.12, 21.903], [-0.775, 9.128, 21.903], [1.594, 6.623, 21.903], [3.964, 4.118, 21.903], [-3.849, 8.126, 21.903], [-1.479, 5.621, 21.903], [0.89, 3.116, 21.903], [-6.922, 7.124, 21.903], [-4.552, 4.619, 21.903], [-2.183, 2.114, 21.903], [-0.071, 12.635, 21.903], [1.093, 8.432, 24.602], [3.463, 5.927, 24.602], [-4.35, 9.936, 24.602], [-1.98, 7.43, 24.602], [0.389, 4.925, 24.602], [2.759, 2.42, 24.602], [-5.054, 6.428, 24.602], [-2.684, 3.923, 24.602], [-0.315, 1.418, 24.602], [-8.127, 5.426, 24.602], [4.166, 9.434, 24.602], [6.536, 6.929, 24.602], [-1.277, 10.938, 24.602]]}, "structure_relaxed_by_DFT": {"cell_angstrom": [[9.924, 6.513, 0.0], [-10.182, 6.513, 0.0], [0.0, 0.0, 30.102]], "elements": ["O", "O", "O", "O", "O", "O", "O", "O", "O", "Hf", "Hf", "Hf", "O", "O", "O", "Hf", "Hf", "Hf", "Hf", "Hf", "Hf", "O", "O", "O", "Hf", "Hf", "Hf", "O", "O", "O", "O", "O", "O", "O", "O", "O", "O", "O", "O", "O", "O", "O", "O", "O", "O", "Hf", "Hf", "Hf", "O", "O", "O", "Hf", "Hf", "Hf", "Hf", "Hf", "Hf", "O", "O", "O", "Hf", "Hf", "Hf", "O", "O", "O", "O", "O", "O", "O", "O", "O", "O", "O", "O", "O", "O", "O", "O", "O", "O", "Hf", "Hf", "Hf", "O", "O", "O", "Hf", "Hf", "Hf", "Hf", "Hf", "Hf", "O", "O", "O", "Hf", "Hf", "Hf", "O", "O", "O", "O", "O", "O", "O", "O", "O", "In", "In", "In", "In", "In", "In", "In", "In", "In", "In", "In", "In", "In", "In", "In", "In", "In", "In", "In", "In", "In", "In", "In", "In", "In", "In", "In", "In", "In", "In", "In", "In", "In", "In", "In", "In", "In", "In", "In", "In", "In", "In", "In", "In", "In", "In", "In", "In", "In", "In", "In", "In"], "positions_angstrom": [[-1.777, 8.103, 5.5], [1.703, 1.59, 5.5], [4.925, 8.103, 5.5], [1.171, 8.955, 5.941], [-5.531, 8.955, 5.941], [-2.051, 2.442, 5.941], [-0.294, 12.294, 6.031], [3.186, 5.781, 6.031], [-3.516, 5.781, 6.031], [3.168, 8.015, 6.378], [-3.534, 8.015, 6.378], [-0.054, 1.502, 6.378], [3.315, 10.131, 6.38], [-3.387, 10.131, 6.38], [0.093, 3.618, 6.38], [1.325, 10.902, 6.647], [4.805, 4.388, 6.647], [-1.897, 4.388, 6.647], [-5.298, 5.097, 6.925], [-2.076, 11.61, 6.925], [1.404, 5.097, 6.925], [-7.236, 5.974, 6.684], [6.168, 5.974, 6.684], [-0.534, 5.974, 6.684], [-0.424, 8.026, 6.936], [-7.126, 8.026, 6.936], [6.279, 8.026, 6.936], [-0.626, 10.174, 7.434], [2.854, 3.661, 7.434], [-3.848, 3.661, 7.434], [1.572, 7.061, 7.64], [-5.13, 7.061, 7.64], [8.274, 7.061, 7.64], [-2.363, 7.959, 7.983], [1.117, 1.445, 7.983], [4.339, 7.959, 7.983], [1.56, 10.605, 8.615], [5.04, 4.091, 8.615], [-1.662, 4.091, 8.615], [-5.583, 4.788, 8.985], [-2.361, 11.302, 8.985], [1.119, 4.788, 8.985], [-0.148, 8.24, 9.221], [-6.85, 8.24, 9.221], [6.554, 8.24, 9.221], [-0.392, 10.426, 9.527], [3.088, 3.913, 9.527], [-3.614, 3.913, 9.527], [-0.188, 12.456, 9.63], [3.292, 5.942, 9.63], [-3.41, 5.942, 9.63], [1.348, 6.828, 9.787], [-5.354, 6.828, 9.787], [8.05, 6.828, 9.787], [-2.122, 7.497, 9.957], [1.358, 0.984, 9.957], [4.58, 7.497, 9.957], [2.635, 8.401, 10.092], [-4.066, 8.398, 10.093], [-0.584, 1.887, 10.094], [2.82, 10.42, 10.237], [-3.88, 10.419, 10.232], [-0.402, 3.91, 10.233], [-7.309, 6.089, 10.53], [6.094, 6.086, 10.518], [-0.612, 6.084, 10.521], [-1.895, 9.535, 10.771], [1.585, 3.025, 10.771], [4.804, 9.538, 10.769], [0.889, 10.257, 11.138], [4.37, 3.736, 11.131], [-2.332, 3.736, 11.129], [-5.116, 6.395, 11.777], [8.303, 6.386, 11.768], [1.588, 6.387, 11.771], [-2.354, 7.257, 12.1], [1.128, 0.748, 12.104], [4.355, 7.268, 12.095], [3.08, 10.681, 12.33], [-3.618, 10.68, 12.317], [-0.153, 4.158, 12.328], [-7.087, 6.322, 12.728], [6.316, 6.321, 12.71], [-0.381, 6.324, 12.727], [-0.236, 8.36, 12.967], [-6.946, 8.36, 12.991], [6.464, 8.364, 12.987], [-2.177, 9.243, 12.844], [1.308, 2.737, 12.846], [4.523, 9.249, 12.854], [1.126, 9.928, 13.134], [4.604, 3.424, 13.122], [-2.111, 3.429, 13.12], [-0.873, 10.729, 13.366], [2.605, 4.227, 13.346], [-4.096, 4.246, 13.297], [-3.92, 6.341, 13.375], [9.503, 6.308, 13.385], [2.807, 6.33, 13.386], [2.682, 8.516, 13.621], [-4.029, 8.528, 13.611], [-0.518, 2.014, 13.675], [1.294, 11.913, 13.764], [4.768, 5.4, 13.732], [-1.942, 5.402, 13.767], [-5.75, 6.247, 14.278], [7.646, 6.21, 14.216], [0.938, 6.212, 14.238], [0.586, 9.231, 16.672], [3.815, 6.468, 16.664], [5.712, 3.638, 16.695], [-2.231, 8.069, 16.542], [0.764, 5.792, 16.414], [2.795, 2.92, 16.536], [-6.696, 6.434, 16.335], [-2.203, 5.03, 16.573], [-0.264, 2.529, 16.436], [-9.824, 6.027, 16.821], [3.523, 9.859, 16.555], [6.301, 8.952, 16.315], [-2.974, 12.678, 16.379], [2.753, 8.26, 19.136], [5.147, 5.743, 19.262], [-2.569, 9.828, 19.176], [-0.25, 7.338, 19.16], [2.092, 4.682, 19.143], [-5.648, 8.591, 19.158], [-3.311, 6.327, 19.161], [-0.963, 3.776, 19.24], [1.432, 1.307, 19.176], [-6.302, 5.217, 19.189], [-4.069, 2.762, 19.229], [8.205, 6.808, 19.233], [0.495, 10.85, 19.287], [2.299, 10.119, 21.716], [4.669, 7.614, 21.716], [7.038, 5.108, 21.716], [-0.774, 9.117, 21.716], [1.595, 6.612, 21.716], [3.965, 4.106, 21.716], [-3.848, 8.115, 21.716], [-1.478, 5.61, 21.716], [0.891, 3.104, 21.716], [-6.921, 7.112, 21.716], [-4.552, 4.607, 21.716], [-2.182, 2.102, 21.716], [-0.071, 12.624, 21.716], [1.094, 8.421, 24.416], [3.463, 5.916, 24.416], [-4.349, 9.924, 24.416], [-1.98, 7.419, 24.416], [0.39, 4.914, 24.416], [2.76, 2.409, 24.416], [-5.053, 6.417, 24.416], [-2.684, 3.912, 24.416], [-0.314, 1.407, 24.416], [-8.126, 5.415, 24.416], [4.167, 9.423, 24.416], [6.537, 6.918, 24.416], [-1.276, 10.926, 24.416]]}, "notes_on_the_results": {"warnings": ["The first layer's atoms have moved sideways against one another by 0.9 Å in rms, so that layer has turned or rearranged under the rest of the film, and the results are for that structure. In PET-MAD this placing takes 0.28 J/m² to part, against a median of 0.28 for all 16."]}, "run_times": ["search of a film's placings with PET-MAD (160 atoms): 152 s on 16 vCPUs (Intel Xeon).", "r²SCAN+rVV10 relaxation of a slab, 5 runs (52 to 160 atoms): 45 to 973 s each on 16 vCPUs (AMD EPYC, Intel Xeon).", "r²SCAN+rVV10 levels of a slab (160 atoms): 267 s on 16 vCPUs (AMD EPYC)."]}